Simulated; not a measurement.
{"material": "amorphous SiO₂/largely crystalline HfO₂ with an oxide layer of 50% Al and 50% Sc", "family": "dipole layers between amorphous silica and largely crystalline hafnia", "design": {"dopant": "Sc", "codopant": "Al", "share": 50}, "added_cations_1e14_per_cm2": {"Al": 3.63, "Sc": 3.63}, "method": "Learned potentials made this structure. NEP89 quenched the two films, and PET-MAD relaxed them, and then, with every mass set to 25 u, melted the middle of the stack at 5000 K, held it at 3200 K for 4.5 ps, cooled it to 1400 K in 9 ps and then to 100 K, and relaxed it. r²SCAN at 500 eV (PAW, Γ point, dipole correction) then relaxed it for up to 12 steps, towards 0.12 eV/Å. Atoms tagged 0 stayed where the potentials put them, and those tagged 2 moved as one body. The undoped stacks' and crystalline oxides' values were calculated beforehand in the DFT code, with the same PAW files. A threshold shift is the vacuum step of a blank, which is the same stack with a layer of HfO₂, less this stack's.", "check_against_measurements": "This method missed its check: for six elements, differences between mean shifts were 0.32 V off, where 0.25 was allowed and predicting no change gives 0.44. That supports a large change's direction, and not its size. The other quantities are unchecked. Measured with Al alone, in other stacks: +40 mV for each 10¹⁴/cm² (Suarez-Segovia et al., IEEE Electron Device Letters), and +0.12 V for 0.56 nm of its oxide (Zheng et al., IEEE Transactions on Electron Devices, 2022). Measured with Sc alone, in other stacks: −0.05 V for a whole film of its oxide, with fixed charge taken out (Adachi et al., ECS Transactions 11(4), 157, 2007).", "limits": "There is no silicon channel, gate metal or fixed charge, and the layer was put at the interface by hand. The potentials have no explicit long-range electrostatics. PET-MAD's energies favour large dipoles more than r²SCAN's do, so it probably exaggerates differences between layers. The slab's free faces can set its gap. The melt's height is fixed by an assumed volume for each oxide, which the added thickness mostly repeats.", "note": "This is one small glass. Its step scatters from glass to glass by 0.6 to 1.2 V, depending on the layer, so only the mean of many is a prediction. A state's shares are as the DFT code divides it among the atoms, and another division would give other shares.", "zero_of_the_shifts": "The blank only adds HfO₂ to HfO₂, which should shift nothing, yet its vacuum step lies 0.26 ± 0.05 V from that of the stack with no layer, for an unknown cause. So the zero of these shifts is unsure by about that much, and those from the blank were mostly more negative than the measured ones. This layer's mean shift is negative from the blank and positive from the stack with no layer, so the calculation doesn't show which way it moves a threshold.", "threshold_shift_of_all_cells_V": {"mean": -0.108, "standard_error": 0.071, "cells": 127, "mean_from_the_stack_with_no_layer": 0.156}, "r2SCAN": {"vacuum_step_hafnia_less_silica_eV": -0.222, "slab_gap_eV": 4.12, "highest_filled_state_shares": {"Si": 0.0, "O": 0.95, "Hf": 0.03, "Al": 0.01, "Sc": 0.01}, "lowest_empty_state_shares": {"Si": 0.0, "O": 0.39, "Hf": 0.6, "Al": 0.01, "Sc": 0.0}, "threshold_shift_V": -0.175, "largest_force_left_eV_per_angstrom": 0.115, "dopants": {"Al": {"effective_coordination_number": 4.2, "oxygen_bond_angstrom": 1.805, "share_of_its_oxygens_on_Si": 0.31, "share_of_its_oxygens_on_Hf": 0.75}, "Sc": {"effective_coordination_number": 5.22, "oxygen_bond_angstrom": 2.096, "share_of_its_oxygens_on_Si": 0.62, "share_of_its_oxygens_on_Hf": 0.57}}, "Si_O_Si_bridges": 41, "oxygens_on_one_Si": 14, "O_O_bonds": 0}, "structure_from_the_learned_potentials": {"cell_angstrom": [10.5, 10.5, 30.0], "elements": "Si O O Si Si Si Si O O Si Si O Si O O O O O O Si O O Si O O O O Si O Si O Si O O O O O O Si O O O Si O Si O Si Si O Si O Si Si O O Si O O O O O O O Si O Si O O O O O O O O O O Hf O O O O O O Hf Hf O Hf Hf Hf Hf O Hf O O Hf Hf Hf O O O O O O Hf Hf O O O O O O O Hf O O Hf O O O O O Hf O Hf O O O O O O O Hf O Hf O Hf Hf O O O Hf O Hf Hf Al O O Al O O Sc O O O Al Sc O Sc O O O Al O Sc", "tags": "11100111110010101000110110011010100010101011100001110010100110110111010111121121121111111211121121112122112111212211122121112212122112112111221111111111111111111111", "positions_angstrom": [[0.673, 9.697, 16.389], [4.125, 4.276, 11.052], [4.587, 6.802, 11.488], [3.596, 3.694, 6.888], [5.059, 10.08, 8.708], [7.583, 4.223, 12.395], [3.488, 5.632, 11.625], [2.349, 10.307, 11.404], [9.051, 2.114, 14.594], [1.605, 9.966, 12.772], [6.963, 6.134, 8.475], [6.933, 4.547, 8.766], [9.413, 10.463, 11.556], [4.485, 0.013, 5.498], [6.654, 3.141, 13.061], [4.47, 0.942, 8.012], [4.868, 5.051, 16.906], [0.477, 1.61, 8.155], [4.698, 9.013, 7.56], [1.615, 8.083, 7.347], [8.152, 3.763, 10.937], [10.313, 5.898, 9.591], [4.222, 6.594, 6.841], [3.727, 7.264, 15.68], [8.878, 4.479, 13.425], [10.227, 4.294, 7.497], [6.672, 10.283, 8.875], [7.86, 8.637, 13.233], [4.462, 0.751, 12.676], [5.058, 1.201, 6.495], [0.371, 4.53, 11.742], [3.952, 9.093, 6.096], [9.978, 10.473, 10.024], [4.401, 7.62, 5.56], [2.312, 8.982, 6.138], [0.42, 6.954, 7.274], [1.658, 8.429, 13.084], [8.428, 6.353, 7.773], [4.331, 3.156, 9.915], [5.656, 6.439, 7.583], [8.256, 0.983, 11.919], [4.059, 3.789, 8.436], [3.771, 0.512, 11.185], [3.453, 1.886, 10.402], [7.273, 3.268, 9.678], [4.502, 2.638, 6.044], [7.608, 0.792, 7.976], [0.862, 3.185, 7.972], [8.03, 2.126, 8.847], [6.211, 6.901, 11.427], [2.234, 0.411, 14.009], [0.956, 5.045, 10.345], [9.959, 5.845, 8.014], [2.048, 3.235, 6.872], [0.176, 0.294, 12.66], [10.395, 0.1, 8.409], [6.768, 6.956, 9.888], [1.39, 3.783, 9.399], [3.802, 5.15, 6.24], [4.535, 9.95, 10.218], [8.991, 8.979, 12.103], [8.996, 0.065, 7.546], [2.974, 5.394, 13.169], [3.791, 1.053, 14.18], [0.916, 9.347, 8.148], [0.006, 4.62, 13.295], [5.848, 2.627, 10.08], [6.586, 8.181, 12.333], [6.688, 1.162, 6.66], [2.215, 5.997, 10.686], [2.917, 7.122, 7.756], [6.852, 5.64, 12.196], [0.88, 8.281, 20.008], [9.135, 2.462, 19.8], [9.346, 5.239, 19.223], [6.771, 0.288, 24.502], [9.891, 0.956, 18.369], [9.108, 10.254, 19.962], [8.701, 6.064, 22.862], [1.209, 6.291, 18.062], [4.518, 2.346, 17.581], [9.965, 4.024, 22.121], [7.41, 9.844, 14.271], [8.064, 8.896, 16.207], [0.462, 4.378, 17.945], [9.922, 4.808, 16.193], [2.672, 8.915, 19.363], [8.328, 3.438, 16.007], [0.167, 2.46, 21.132], [5.299, 5.864, 23.372], [9.142, 7.493, 20.676], [5.738, 2.232, 21.353], [9.717, 2.719, 17.381], [3.612, 9.455, 23.33], [7.16, 9.995, 19.449], [10.375, 5.92, 21.502], [7.638, 7.642, 22.156], [7.182, 3.394, 17.792], [8.072, 8.449, 18.301], [3.043, 10.181, 17.806], [6.683, 4.865, 24.346], [6.576, 3.848, 20.215], [0.403, 7.565, 22.626], [5.531, 9.906, 23.312], [5.262, 6.916, 19.912], [6.462, 8.463, 20.544], [7.445, 2.73, 22.412], [6.148, 6.207, 21.58], [3.559, 2.618, 14.434], [3.575, 7.837, 20.917], [2.023, 2.527, 22.247], [2.062, 3.245, 17.729], [2.775, 0.599, 22.075], [6.097, 7.934, 23.482], [6.764, 2.116, 15.55], [9.843, 7.546, 18.616], [3.984, 2.679, 20.067], [6.416, 0.32, 21.695], [4.657, 4.151, 22.349], [6.305, 1.359, 19.402], [3.545, 6.595, 23.874], [2.95, 4.141, 21.227], [7.552, 5.349, 15.742], [5.25, 3.958, 18.655], [8.58, 9.321, 22.773], [9.924, 0.856, 22.217], [9.433, 7.379, 16.586], [8.936, 2.451, 24.451], [8.129, 0.388, 17.464], [1.872, 5.69, 21.84], [4.492, 1.341, 22.898], [2.845, 1.586, 18.518], [3.367, 0.08, 20.284], [8.213, 0.98, 23.333], [5.826, 9.886, 17.739], [10.199, 9.328, 21.538], [8.337, 4.107, 23.547], [0.927, 3.421, 13.977], [1.065, 1.196, 19.645], [1.705, 8.6, 15.905], [2.495, 7.723, 22.63], [1.49, 9.654, 22.378], [6.165, 1.297, 17.21], [3.141, 6.062, 17.129], [9.193, 6.204, 15.245], [6.311, 7.83, 16.229], [8.382, 7.582, 14.353], [8.12, 3.845, 19.314], [9.908, 9.904, 15.38], [6.401, 6.0, 18.55], [4.424, 9.016, 16.519], [1.115, 3.996, 20.062], [0.969, 0.835, 16.64], [3.952, 7.71, 18.316], [6.33, 6.139, 16.731], [7.337, 1.39, 13.648], [0.187, 6.061, 14.048], [2.006, 7.109, 14.472], [4.578, 0.264, 15.36], [3.951, 5.26, 19.607], [0.136, 9.401, 17.914], [2.607, 4.049, 14.34], [2.237, 5.153, 15.649], [0.282, 1.372, 14.662]]}, "structure_after_r2SCAN": {"cell_angstrom": [10.5, 10.5, 30.0], "elements": "Si O O Si Si Si Si O O Si Si O Si O O O O O O Si O O Si O O O O Si O Si O Si O O O O O O Si O O O Si O Si O Si Si O Si O Si Si O O Si O O O O O O O Si O Si O O O O O O O O O O Hf O O O O O O Hf Hf O Hf Hf Hf Hf O Hf O O Hf Hf Hf O O O O O O Hf Hf O O O O O O O Hf O O Hf O O O O O Hf O Hf O O O O O O O Hf O Hf O Hf Hf O O O Hf O Hf Hf Al O O Al O O Sc O O O Al Sc O Sc O O O Al O Sc", "tags": "11100111110010101000110110011010100010101011100001110010100110110111010111121121121111111211121121112122112111212211122121112212122112112111221111111111111111111111", "positions_angstrom": [[0.541, 9.582, 16.212], [4.081, 4.232, 11.039], [4.499, 6.759, 11.448], [3.596, 3.694, 6.888], [5.059, 10.08, 8.708], [7.479, 4.214, 12.349], [3.423, 5.574, 11.614], [2.292, 10.284, 11.33], [8.882, 1.995, 14.358], [1.531, 9.888, 12.676], [6.963, 6.134, 8.475], [6.933, 4.547, 8.766], [9.334, 10.402, 11.48], [4.485, 0.013, 5.498], [6.534, 3.137, 12.985], [4.47, 0.942, 8.012], [4.684, 4.869, 16.655], [0.477, 1.61, 8.155], [4.698, 9.013, 7.56], [1.615, 8.083, 7.347], [8.116, 3.749, 10.926], [10.272, 5.888, 9.594], [4.222, 6.594, 6.841], [3.584, 7.079, 15.555], [8.766, 4.438, 13.395], [10.227, 4.294, 7.497], [6.672, 10.283, 8.875], [7.752, 8.592, 13.1], [4.408, 0.707, 12.628], [5.058, 1.201, 6.495], [0.27, 4.42, 11.685], [3.952, 9.093, 6.096], [9.969, 10.44, 9.991], [4.401, 7.62, 5.56], [2.312, 8.982, 6.138], [0.42, 6.954, 7.274], [1.614, 8.347, 12.951], [8.428, 6.353, 7.773], [4.307, 3.126, 9.901], [5.656, 6.439, 7.583], [8.158, 0.912, 11.784], [4.059, 3.789, 8.436], [3.72, 0.477, 11.137], [3.419, 1.851, 10.353], [7.248, 3.256, 9.664], [4.502, 2.638, 6.044], [7.608, 0.792, 7.976], [0.862, 3.185, 7.972], [8.03, 2.126, 8.847], [6.115, 6.885, 11.374], [2.151, 0.315, 13.924], [0.897, 5.014, 10.345], [9.959, 5.845, 8.014], [2.048, 3.235, 6.872], [0.095, 0.211, 12.575], [10.395, 0.1, 8.409], [6.727, 6.96, 9.864], [1.39, 3.783, 9.399], [3.802, 5.15, 6.24], [4.524, 9.919, 10.207], [8.897, 8.913, 11.982], [8.996, 0.065, 7.546], [2.901, 5.297, 13.143], [3.684, 0.979, 14.114], [0.916, 9.347, 8.148], [-0.096, 4.53, 13.234], [5.826, 2.606, 10.056], [6.45, 8.203, 12.22], [6.688, 1.162, 6.66], [2.14, 5.967, 10.709], [2.917, 7.122, 7.756], [6.777, 5.641, 12.147], [0.673, 8.158, 19.776], [8.949, 2.298, 19.542], [9.155, 5.068, 18.977], [6.567, 0.128, 24.26], [9.698, 0.813, 18.14], [8.916, 10.1, 19.733], [8.497, 5.904, 22.62], [1.019, 6.158, 17.904], [4.338, 2.183, 17.362], [9.761, 3.864, 21.879], [7.299, 9.784, 14.14], [7.9, 8.766, 16.047], [0.276, 4.244, 17.695], [9.727, 4.696, 15.981], [2.477, 8.785, 19.146], [8.137, 3.327, 15.772], [-0.026, 2.302, 20.898], [5.095, 5.704, 23.13], [8.943, 7.326, 20.447], [5.537, 2.082, 21.103], [9.557, 2.565, 17.103], [3.407, 9.295, 23.088], [6.96, 9.861, 19.248], [10.17, 5.762, 21.276], [7.434, 7.482, 21.914], [7.013, 3.26, 17.553], [7.887, 8.305, 18.101], [2.867, 10.038, 17.598], [6.479, 4.705, 24.104], [6.397, 3.715, 19.974], [0.199, 7.405, 22.384], [5.327, 9.746, 23.07], [5.069, 6.769, 19.687], [6.263, 8.305, 20.311], [7.241, 2.57, 22.17], [5.936, 6.044, 21.341], [3.444, 2.534, 14.373], [3.374, 7.674, 20.682], [1.819, 2.367, 22.005], [1.898, 3.131, 17.505], [2.571, 0.439, 21.832], [5.893, 7.774, 23.24], [6.603, 1.977, 15.339], [9.656, 7.396, 18.407], [3.792, 2.534, 19.825], [6.212, 0.16, 21.453], [4.453, 3.991, 22.107], [6.123, 1.234, 19.166], [3.34, 6.435, 23.632], [2.743, 3.982, 20.982], [7.361, 5.246, 15.532], [5.082, 3.798, 18.409], [8.376, 9.161, 22.531], [9.72, 0.696, 21.975], [9.265, 7.254, 16.387], [8.732, 2.291, 24.209], [7.937, 0.242, 17.236], [1.668, 5.53, 21.597], [4.287, 1.181, 22.656], [2.648, 1.451, 18.274], [3.206, -0.086, 20.069], [8.009, 0.82, 23.09], [5.65, 9.712, 17.572], [9.999, 9.18, 21.31], [8.133, 3.947, 23.305], [0.808, 3.324, 13.904], [0.884, 1.033, 19.426], [1.59, 8.487, 15.768], [2.29, 7.563, 22.388], [1.286, 9.494, 22.136], [5.948, 1.11, 16.954], [2.979, 5.893, 17.041], [9.009, 6.09, 15.046], [6.133, 7.712, 16.01], [8.234, 7.486, 14.172], [7.938, 3.686, 19.075], [9.802, 9.802, 15.181], [6.177, 5.871, 18.301], [4.259, 8.842, 16.349], [0.919, 3.822, 19.822], [0.84, 0.716, 16.495], [3.777, 7.595, 18.116], [6.106, 6.012, 16.482], [7.132, 1.302, 13.453], [0.074, 6.001, 13.909], [1.872, 7.008, 14.368], [4.484, 0.18, 15.28], [3.726, 5.116, 19.303], [-0.074, 9.269, 17.695], [2.48, 3.953, 14.293], [2.004, 5.046, 15.572], [0.106, 1.271, 14.536]]}, "run_times": ["melt and quench of 2 cells with the learned potential PET-MAD, 64 runs (164 atoms): 2,060 to 5,225 s each on 4 vCPUs (AMD EPYC, Intel Xeon).", "r²SCAN relaxation, 128 runs (164 atoms): 98 to 963 s each on 16 vCPUs (AMD EPYC, Intel Xeon).", "HSE06 single point, 4 runs (164 atoms): 377 to 1,376 s each on 16 vCPUs (AMD EPYC, Intel Xeon)."]}